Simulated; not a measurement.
{"formula": "Tc(HF2)F4", "space_group": "P-1", "property": "orbital make-up of the electronic states", "method": {"name": "r²SCAN+rVV10, with Löwdin's projections of the states", "program": "our DFT code", "known_error": "In our tests on 61 crystals, our DFT code and VASP agreed within 0.05 eV on a centre and 1 point on a share nine times in ten, but another choice of orbitals often changes a share by 10 to 60% of itself, and typically moves a centre by 0.1 eV, or by 0.3 for an early metal's d and 0.7 for a metal's p."}, "notes": ["Our DFT code projects the states on free atoms' orbitals, made orthogonal by Löwdin's method, and our own script averages over energy, so counts and shares are approximate.", "A shell's centre is the mean energy of the middle 80% of its filled states, over all its element's atoms, and its marks are the means around their 10% and 90% points. Its count includes its share of the bonds, so a formally empty shell has one too.", "What a shell has below the lowest energy that is counted, as in the 2s bands of N, O and F, is left out, so its count can be short.", "Energies are from the valence-band top, and states are counted down to −12 eV. A shell may have gaps between its marks, so its centre is a mean and needn't be a level. Weight in a distant band can pull a mark far out, and the centre too.", "The shares of the highest filled and the lowest empty state are means over any states that are degenerate with them. Those within 0.3 eV can differ, since a flatter band nearby can outweigh that state.", "The rest of the states lies in shells that aren't named, such as most elements' outer s, or in no orbital, as between the atoms. Most metals' empty p shells aren't projected on, so their neighbours' counts and shares take in part of that weight.", "The remaining notes are on the crystal's structure and ground state.", "Without a U, the gap in r²SCAN+rVV10 of a compound with moments on an open d shell can be several times too narrow.", "r²SCAN+rVV10 can choose the wrong magnetic order, or give one to a crystal that really has none."], "caution": "The crystal's structure or ground state is in some doubt; see the notes after the results.", "structure": {"cell": {"a": 4.945, "b": 4.903, "c": 5.052, "alpha": 91.2, "beta": 112.77, "gamma": 119.92}, "sites": [["Tc", "1a", 0, 0, 0], ["H", "1f", 0.5, 0, 0.5], ["F", "2i", 0.1206, 0.376, 0.2286], ["F", "2i", 0.1967, 0.2345, 0.774], ["F", "2i", 0.4536, 0.0658, 0.2782]], "relaxed_in": "r²SCAN+rVV10", "starting_structure": "a calculated one from the Alexandria database"}, "values": {"filled_shells": {"Tc 4d": {"electrons_per_atom": 4.3, "centre_eV": -4.53, "lower_mark_eV": -6.9, "upper_mark_eV": -0.2}, "H 1s": {"electrons_per_atom": 0.3, "centre_eV": -8.79, "lower_mark_eV": -9.2, "upper_mark_eV": -6.9}, "F 2p": {"electrons_per_atom": 5.5, "centre_eV": -4.2, "lower_mark_eV": -6.7, "upper_mark_eV": -2.8}}, "shares_within_0.3_eV_of_the_valence_band_top_percent": {"Tc 4d": 58, "F 2p": 41, "the rest": 1}, "shares_within_0.3_eV_of_the_conduction_band_bottom_percent": {"Tc 4d": 60, "F 2p": 38, "the rest": 1}, "shares_of_the_highest_filled_state_percent": {"Tc 4d": 56, "F 2p": 43, "the rest": 1}, "shares_of_the_lowest_empty_state_percent": {"Tc 4d": 61, "F 2p": 37, "the rest": 2}, "other_spins_edge_below_the_valence_band_top_eV": 2.53, "other_spins_edge_above_the_conduction_band_bottom_eV": 0.85, "top_and_bottom_have_opposite_spins": false}, "ground_state": {"method": "r²SCAN+rVV10", "program": "our DFT code", "energy_above_hull_meV_per_atom": 0, "magnetic_order": "ferromagnetic", "kind_of_order_is_decided_in_this_method": false}, "notes_on_the_results": {"notes": ["The remaining notes are on the crystal's structure and ground state.", "The magnetic order is undecided, since the lowest states are too close to rank with confidence.", "The gap depends on the order: in r²SCAN+rVV10 and on the same k-points, another state, with opposed spins and no net moment, has a gap that is 0.14 eV wider."]}, "run_times": {"this_property": ["Our DFT code, r²SCAN+rVV10 single point with density of states (8 atoms, 392 k-points, 2,730-point k-mesh for the density of states, spin-polarised): 70 s on 16 vCPUs (Intel Xeon)."]}}